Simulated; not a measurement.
{"formula": "Hf3Ag2", "space_group": "I4/mmm", "property": "electric field gradients and quadrupole couplings", "method": {"name": "r²SCAN", "program": "dft", "known_error": "In our tests on 74 crystals, 83 quadrupole couplings of various elements lay typically 10% from the measured ones, and within 25% four times in five, though small ones can be far off."}, "notes": ["The gradients are for atoms at rest. Vzz is the tensor's principal value of largest size. A coupling is the size of eQVzz/h, for the isotope's tabulated quadrupole moment Q (Stone, IAEA, INDC(NDS)-0833, 2021). A site's number counts its element's sites in the structure's order.", "Spin–orbit coupling is left out, which can move the gradients at and beside Hf. In our tests it moved some heavy elements' by next to nothing, and Bi's in Bi₂Se₃ by over half."], "caution": "Some of these results are doubtful; see the notes after them.", "values": {"sites": {"Hf1": {"Vzz_1e21_V_per_m2": 16.1, "asymmetry": 0.0, "Vzz_axis": "along c", "isotope": "177Hf", "quadrupole_coupling_size_MHz": 1312, "highest_NQR_line_MHz": 281}, "Hf2": {"Vzz_1e21_V_per_m2": 11.8, "asymmetry": 0.0, "Vzz_axis": "along c (towards a neighbouring Ag)", "isotope": "177Hf", "quadrupole_coupling_size_MHz": 958, "highest_NQR_line_MHz": 205}, "Ag": {"Vzz_1e21_V_per_m2": -5.06, "asymmetry": 0.0}}}, "structure": {"cell": {"a": 3.378, "c": 17.45}, "sites": [["Hf", "2a", 0, 0, 0], ["Hf", "4e", 0, 0, 0.3884], ["Ag", "4e", 0, 0, 0.2059]], "relaxed_in": "r²SCAN", "starting_structure": "a guess, made by putting other elements into a known structure and scaling its cell"}, "ground_state": {"method": "r²SCAN", "program": "dft", "energy_above_hull_meV_per_atom": 74, "magnetic_order": "none"}, "notes_on_the_results": {"notes": ["At Ag, a coarser mesh of k-points may change the gradient by up to a quarter, or by 0.04 × 10²¹ V/m² where it is small."]}, "run_times": {"this_property": ["r²SCAN single point with electric field gradients, 2 runs (5 atoms): 26 s (2,048 k-points) and 45 s (3,888 k-points) on 4 vCPUs (AMD EPYC)."]}}